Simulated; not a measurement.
{"formula": "Cs4CdU3O12", "space_group": "Im-3m", "property": "electric field gradients and quadrupole couplings", "method": {"name": "r²SCAN", "program": "dft", "known_error": "In our tests on 74 crystals, 83 quadrupole couplings of various elements lay typically 10% from the measured ones, and within 25% four times in five, though small ones can be far off."}, "notes": ["The gradients are for atoms at rest. Vzz is the tensor's principal value of largest size. A coupling is the size of eQVzz/h, for the isotope's tabulated quadrupole moment Q (Stone, IAEA, INDC(NDS)-0833, 2021). A site's number counts its element's sites in the structure's order. The gradients are calculated with harder PAW data than usual, which can change the gradients at elements other than U by about a tenth.", "Spin–orbit coupling is left out, which can move the gradients at and beside U. In our tests it moved some heavy elements' by next to nothing, and Bi's in Bi₂Se₃ by over half.", "The remaining notes are on the crystal's structure and ground state.", "Where empty 5f levels set the gap, that in r²SCAN can be far narrower than a hybrid functional's, and we haven't tested it against measurement.", "With spin–orbit coupling a gap in r²SCAN is usually too narrow, so it needn't be nearer the real one than the gap without."], "structure": {"cell": {"a": 8.788}, "sites": [["Cs", "8c", 0.25, 0.25, 0.25], ["Cd", "2a", 0, 0, 0], ["U", "6b", 0, 0.5, 0.5], ["O", "12d", 0.25, 0, 0.5], ["O", "12e", 0.2776, 0, 0]], "relaxed_in": "r²SCAN", "starting_structure": "a calculated one from the Alexandria database"}, "values": {"sites": {"Cs": {"Vzz_1e21_V_per_m2": 3.72, "asymmetry": 0.0, "isotope": "133Cs", "quadrupole_coupling_size_MHz": 0.309, "highest_NQR_line_MHz": 0.066}, "Cd": {"Vzz_1e21_V_per_m2": 0.0}, "U": {"Vzz_1e21_V_per_m2": 27.1, "asymmetry": 0.0, "Vzz_axis": "along ⟨100⟩ (towards a neighbouring O)"}, "O1": {"Vzz_1e21_V_per_m2": 3.13, "asymmetry": 0.0, "isotope": "17O", "quadrupole_coupling_size_MHz": 1.94, "highest_NQR_line_MHz": 0.582}, "O2": {"Vzz_1e21_V_per_m2": 4.49, "asymmetry": 0.0, "isotope": "17O", "quadrupole_coupling_size_MHz": 2.78, "highest_NQR_line_MHz": 0.834}}}, "ground_state": {"method": "r²SCAN", "program": "dft", "energy_above_hull_meV_per_atom": 30, "magnetic_order": "none"}, "notes_on_the_results": {"notes": ["Among the atoms of U, Vzz lies along 3 different directions."]}, "run_times": {"this_property": ["r²SCAN single point with electric field gradients (20 atoms, 5×5×5 k-mesh, 800 eV cutoff): 1.7 min on 4 vCPUs (Intel Xeon)."]}}